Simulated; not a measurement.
{"formula": "PuOSe", "space_group": "P4/nmm", "property": "orbital make-up of the electronic states", "method": {"name": "r²SCAN, with Löwdin's projections of the states", "program": "our DFT code", "known_error": "In our tests on 61 crystals, our DFT code and VASP agreed within 0.05 eV on a centre and 1 point on a share nine times in ten, but another choice of orbitals often changes a share by 10 to 60% of itself, and typically moves a centre by 0.1 eV, or by 0.3 for an early metal's d and 0.7 for a metal's p."}, "notes": ["Our DFT code projects the states on free atoms' orbitals, made orthogonal by Löwdin's method, and our own script averages over energy, so counts and shares are approximate.", "A shell's centre is the mean energy of the middle 80% of its filled states, over all its element's atoms, and its marks are the means around their 10% and 90% points. Its count includes its share of the bonds, so a formally empty shell has one too.", "What a shell has below the lowest energy that is counted, as in the 2s bands of N, O and F, is left out, so its count can be short.", "Energies are from the valence-band top, and states are counted down to −12 eV. A shell may have gaps between its marks, so its centre is a mean and needn't be a level. Weight in a distant band can pull a mark far out, and the centre too.", "In reality the 5f states of Pu are much changed by spin–orbit coupling and by correlation, which are left out, so their figures are only a rough guide.", "The shares of the highest filled and the lowest empty state are means over any states that are degenerate with them. Those within 0.3 eV can differ, since a flatter band nearby can outweigh that state.", "The rest of the states lies in shells that aren't named, such as most elements' outer s, or in no orbital, as between the atoms. Most metals' empty p shells aren't projected on, so their neighbours' counts and shares take in part of that weight.", "The d shell of Pu is wide enough to take in part of the neighbours' states, so its weight in the filled states can be too high.", "These states are calculated without spin–orbit coupling, which would split Se 4p, and could mix or swap the make-up of the band edges.", "The remaining notes are on the crystal's structure and ground state.", "A partly filled 5f shell has several states in r²SCAN, and a calculation can end in one that is up to 0.1 eV per atom above the lowest, with another gap and another ranking of the magnetic orders.", "r²SCAN puts the filled 5f levels of plutonium too high and the empty ones too low, so the real gap may be much wider than r²SCAN's.", "r²SCAN can choose the wrong magnetic order, or give one to a crystal that really has none."], "caution": "The crystal's structure or ground state is in some doubt; see the notes after the results.", "values": {"filled_shells": {"Pu 6d": {"electrons_per_atom": 1.5, "centre_eV": -3.93, "lower_mark_eV": -5.7, "upper_mark_eV": -1.2}, "Pu 5f": {"electrons_per_atom": 5.0, "centre_eV": -1.87, "lower_mark_eV": -3.7, "upper_mark_eV": -1.0}, "O 2p": {"electrons_per_atom": 4.7, "centre_eV": -4.59, "lower_mark_eV": -5.6, "upper_mark_eV": -2.4}, "Se 4p": {"electrons_per_atom": 4.3, "centre_eV": -2.27, "lower_mark_eV": -4.4, "upper_mark_eV": -0.8}}, "shares_within_0.3_eV_of_the_valence_band_top_percent": {"Se 4p": 46, "Pu 5f": 39, "O 2p": 9, "Pu 6d": 4, "the rest": 2}, "shares_within_0.3_eV_of_the_conduction_band_bottom_percent": {"Pu 5f": 87, "Se 4p": 6, "Pu 6d": 3, "O 2p": 3, "the rest": 2}, "shares_of_the_highest_filled_state_percent": {"Pu 5f": 56, "Se 4p": 33, "O 2p": 10, "the rest": 1}, "shares_of_the_lowest_empty_state_percent": {"Pu 5f": 98, "the rest": 1}}, "structure": {"origin_choice": 2, "cell": {"a": 3.895, "c": 6.953}, "sites": [["Pu", "2c", 0.25, 0.25, 0.1828], ["O", "2a", 0.75, 0.25, 0], ["Se", "2c", 0.25, 0.25, 0.6306]], "relaxed_in": "r²SCAN", "starting_structure": "a calculated one from the Alexandria database"}, "ground_state": {"method": "r²SCAN", "program": "our DFT code", "energy_above_hull_meV_per_atom": 0, "magnetic_order": "antiferromagnetic", "kind_of_order_is_decided_in_this_method": false}, "notes_on_the_results": {"notes": ["The remaining notes are on the crystal's structure and ground state.", "The ground state's moments on plutonium are the spins alone, without the orbital moments that spin–orbit coupling brings. The real moments on plutonium, and their order, may be quite different, or they may vanish.", "The magnetic order is undecided, since the lowest states are too close to rank with confidence.", "A distortion to a lower symmetry strains the crystal by up to 0.4% and shifts atoms by up to 0.04 Å, which is averaged out in the structure that is given."]}, "run_times": {"this_property": ["Our DFT code, r²SCAN single point with density of states (12 atoms, 225 k-points, 784-point k-mesh for the density of states, spin-polarised): 1.8 min on 16 vCPUs (AMD EPYC)."]}}